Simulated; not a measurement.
{"formula": "Rb2MnNp2Te6", "space_group": "C2/m", "property": "magnetic ground state among collinear orders", "method": {"name": "r²SCAN+rVV10", "program": "dft", "known_error": "On compounds of Ce, Yb and the actinides in our tests, it told rightly whether a magnet has a net moment or is an antiferromagnet in 29 of 41, and gave moments to 30 of 43 that have no magnetic order."}, "notes": ["The moments are spins alone, and a site's is that within a sphere whose radius is about 0.4 of its atom's shortest bond.", "A label such as Te1 counts that element's sites, in the structure's order.", "The values with spin–orbit coupling rest on a further run, with no atom moved and the spins started along c. All the others leave it out. A small change in an actinide's spin doesn't show that the coupling matters little.", "The polarisation is averaged over about 0.1 eV.", "A partly filled 5f shell has several states in r²SCAN, and a calculation can end in one that is up to 0.1 eV per atom above the lowest, with another gap and another ranking of the magnetic orders. In our tests, r²SCAN's volumes for metals with moments on uranium, plutonium or americium ran from 6% too small to 15% too large.", "The moments on neptunium are the spins alone, without the orbital moment, which opposes the spin and is usually as large or larger. The real moments on neptunium, and their order, may be quite different, and in many such metals they vanish.", "The ground state's two gaps alone don't show whether spin–orbit coupling has inverted the bands.", "r²SCAN+rVV10 can give a metal moments that are too large, or that the real one lacks, and can choose the wrong order."], "caution": "Some of these results are doubtful; see the notes after them.", "values": {"magnetic_order": "ferromagnetic", "kind_of_order_is_decided_in_this_method": false, "net_moment_μB_per_formula_unit": 11.0, "magnetisation_T": 0.3, "site_moments_μB": {"Mn": 4.31, "Np": 3.56, "Te1": -0.14, "Te2": -0.12}, "spin_polarisation_at_fermi_level_percent": 100, "whole_band_gap_of_the_insulating_spin_eV": 1.94, "with_spin_orbit": {"sizes_of_spin_moments_μB": {"Mn": 4.39, "Np": 3.19}, "net_spin_moment_μB_per_formula_unit": 10.79}, "without_it_on_the_same_k_points": {"sizes_of_spin_moments_μB": {"Mn": 4.31, "Np": 3.56}, "net_spin_moment_μB_per_formula_unit": 11.0}, "list_of_orders": [{"order": "parallel spins", "energy_meV_per_magnetic_atom": 0}, {"order": "spins opposed in none of the Mn–Np pairs at 4.30 Å, none of the Np–Np pairs at 4.32 Å and all at 8.98 Å", "energy_meV_per_magnetic_atom": 0.4}, {"order": "spins opposed in none of the Mn–Np pairs at 4.30 Å, half of the Np–Np pairs at 4.32 Å and none at 8.98 Å", "energy_meV_per_magnetic_atom": 34}, {"order": "spins opposed in all of the Mn–Np pairs at 4.30 Å, half of the Np–Np pairs at 4.32 Å and half at 8.98 Å", "energy_meV_per_magnetic_atom": 68}, {"order": "Mn opposed to Np (spins opposed in all of the Mn–Np pairs at 4.30 Å, none of the Np–Np pairs at 4.32 Å and none at 8.98 Å)", "energy_meV_per_magnetic_atom": 84}]}, "structure": {"cell": {"a": 7.54, "b": 12.972, "c": 9.029, "beta": 106.84}, "sites": [["Rb", "4g", 0, 0.1716, 0], ["Mn", "2c", 0, 0, 0.5], ["Np", "4h", 0, 0.3318, 0.5], ["Te", "4i", 0.2484, 0, 0.3075], ["Te", "8j", 0.2293, 0.1569, 0.6973]], "relaxed_in": "r²SCAN+rVV10", "starting_structure": "a calculated one from the Alexandria database"}, "ground_state": {"method": "r²SCAN+rVV10", "program": "dft", "energy_above_hull_meV_per_atom": 117}, "notes_on_the_results": {"notes": ["By their coarse meshes of k-points, the list's energies can be several meV off.", "The magnetic order is undecided, since the lowest states are too close to rank with confidence. One of them has opposed spins and no net moment, and the values are for another.", "This is the lowest state found from 12 collinear starts. The list's distances and energies, per Mn or Np atom, are from rougher runs with fewer k-points, on the structure relaxed from parallel spins. With the two compared states relaxed and with the full k-points, the best other state lies 0.3 meV per Mn or Np atom higher. The list leaves out further states, from +35 up.", "It is a half-metal, with its gap in the minority spin. DFT can miss strong correlation in the 5f bands of neptunium, so the real states at the Fermi level may be quite different."]}}